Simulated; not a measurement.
{"formula": "CaMgPt4", "space_group": "F-43m", "property": "plasma frequency and Fermi velocity", "method": {"name": "r²SCAN", "program": "The DFT code and BoltzTraP2 26.3.1", "known_error": "In our tests on 28 metals, its plasma frequencies missed the measured ones by 13% in the median and were mostly too high, most of all in the magnets Fe and FeSn, at 1.7 and 2.6 times the measured."}, "notes": ["BoltzTraP2 interpolated the bands from 72 irreducible k-points. The sums over the Fermi surface are at 300 K, without spin–orbit coupling. The plasma frequency is Drude's, unscreened. All electrons are taken to have one mean free path λ, which isn't calculated. Correlations that make electrons heavier are left out."], "values": {"plasma_frequency_eV": 4.81, "rms_fermi_velocity_1e5_m_per_s": 3.89, "resistivity_times_mean_free_path_1e-16_ohm_m2": 9.97}, "structure": {"cell": {"a": 7.548}, "sites": [["Ca", "4a", 0, 0, 0], ["Mg", "4c", 0.25, 0.25, 0.25], ["Pt", "16e", 0.6246, 0.6246, 0.6246]], "relaxed_in": "r²SCAN", "starting_structure": "a calculated one from the Alexandria database"}, "ground_state": {"method": "r²SCAN", "program": "dft", "energy_above_hull_meV_per_atom": 59, "magnetic_order": "none"}, "notes_on_the_results": {"notes": ["On their own k-mesh, these sums have 1.05 states per eV and atom at the Fermi level."]}, "run_times": {"this_property": ["r²SCAN single point with band energies, 3 runs (6 atoms, 432 k-points): from 12 s (bands at 35 k-points) to 36 s (bands at 320 k-points) on 4 vCPUs (AMD EPYC), summing to 63 s.", "BoltzTraP2, band interpolation and Boltzmann transport, 2 runs (6 atoms, 6 bands): 8 s (35 irreducible k-points) and 10 s (72 irreducible k-points) on 4 vCPUs (AMD EPYC).", "Together these used 5.4 vCPU-minutes."]}}